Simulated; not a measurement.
{"material": "amorphous SiO₂/largely crystalline HfO₂ with an oxide layer of Ce", "family": "dipole layers between amorphous silica and largely crystalline hafnia", "design": {"dopant": "Ce", "codopant": null, "share": 50}, "added_cations_1e14_per_cm2": {"Ce": 7.26}, "method": "Learned potentials made this structure. NEP89 quenched the two films, and PET-MAD relaxed them, and then, with every mass set to 25 u, melted the middle of the stack at 5000 K, held it at 3200 K for 4.5 ps, cooled it to 1400 K in 9 ps and then to 100 K, and relaxed it. r²SCAN at 500 eV (PAW, Γ point, dipole correction) then relaxed it for up to 12 steps, towards 0.12 eV/Å. Atoms tagged 0 stayed where the potentials put them, and those tagged 2 moved as one body. The undoped stacks' and crystalline oxides' values were calculated beforehand in the DFT code, with the same PAW files. A threshold shift is the vacuum step of a blank, which is the same stack with a layer of HfO₂, less this stack's.", "check_against_measurements": "This method missed its check: for six elements, differences between mean shifts were 0.32 V off, where 0.25 was allowed and predicting no change gives 0.44. That supports a large change's direction, and not its size. The other quantities are unchecked. No measured shift was compared for Ce.", "limits": "There is no silicon channel, gate metal or fixed charge, and the layer was put at the interface by hand. The potentials have no explicit long-range electrostatics. PET-MAD's energies favour large dipoles more than r²SCAN's do, so it probably exaggerates differences between layers. The slab's free faces can set its gap. The melt's height is fixed by an assumed volume for each oxide, which the added thickness mostly repeats.", "note": "This is one small glass. Its step scatters from glass to glass by 0.6 to 1.2 V, depending on the layer, so only the mean of many is a prediction. A state's shares are as the DFT code divides it among the atoms, and another division would give other shares.", "zero_of_the_shifts": "The blank only adds HfO₂ to HfO₂, which should shift nothing, yet its vacuum step lies 0.26 ± 0.05 V from that of the stack with no layer, for an unknown cause. So the zero of these shifts is unsure by about that much, and those from the blank were mostly more negative than the measured ones.", "threshold_shift_of_all_cells_V": {"mean": -0.481, "standard_error": 0.057, "cells": 124, "mean_from_the_stack_with_no_layer": -0.22}, "r2SCAN": {"vacuum_step_hafnia_less_silica_eV": -0.842, "slab_gap_eV": 1.142, "highest_filled_state_shares": {"Si": 0.0, "O": 0.95, "Hf": 0.04, "Ce": 0.0}, "lowest_empty_state_shares": {"Si": 0.0, "O": 0.03, "Hf": 0.0, "Ce": 0.97}, "threshold_shift_V": -1.179, "largest_force_left_eV_per_angstrom": 0.066, "dopants": {"Ce": {"effective_coordination_number": 5.53, "oxygen_bond_angstrom": 2.281, "share_of_its_oxygens_on_Si": 0.36, "share_of_its_oxygens_on_Hf": 0.64}}, "Si_O_Si_bridges": 40, "oxygens_on_one_Si": 16, "O_O_bonds": 0}, "structure_from_the_learned_potentials": {"cell_angstrom": [10.5, 10.5, 29.0], "elements": "Si O O Si O O Si O O O O O O O O O O O Si Si O Si O O O O Si Si O O Si O O Si Si O Si O Si Si O O O O Si Si O O O O O O O Si Si O O O Si Si Si O O Si O O O Si O O O Si O Hf Hf O Hf O O O Hf O O Hf O O O O O O Hf Hf Hf O O O O Hf O Hf Hf O O Hf Hf O O Hf O Hf Hf O Hf O Hf O Hf O O O O O Hf O O Hf O O O Hf O O O O O O O O O O O Hf O Hf O Ce O Ce Ce O O O O Ce Ce O Ce O O Ce O O O O O O O Ce", "tags": "110110010111001001101111011001000100010100000111100100100011011010001010111222122112212221121211222211121221122221121111221122121121211221221112111111111111111111111111", "positions_angstrom": [[2.772, 0.685, 13.581], [3.295, 6.621, 9.673], [6.627, 9.704, 5.246], [9.211, 2.131, 11.896], [5.378, 3.831, 12.748], [6.718, 4.893, 7.44], [4.509, 2.993, 8.153], [5.891, 2.906, 8.981], [7.6, 8.615, 7.538], [10.41, 2.399, 12.99], [5.271, 6.308, 13.941], [6.493, 0.109, 12.532], [5.556, 5.339, 5.102], [1.045, 4.351, 5.763], [3.916, 9.851, 9.761], [8.348, 3.036, 8.103], [1.243, 9.675, 5.377], [7.51, 4.612, 10.026], [2.762, 6.641, 11.208], [0.204, 8.68, 6.153], [5.971, 6.172, 11.484], [7.669, 10.05, 11.568], [2.657, 2.317, 13.463], [1.396, 9.163, 10.216], [4.457, 6.346, 7.222], [7.954, 2.645, 12.784], [5.105, 5.406, 12.625], [7.862, 9.688, 6.323], [9.864, 2.401, 6.066], [1.716, 2.849, 10.619], [4.021, 10.445, 8.262], [7.293, 3.114, 5.655], [2.915, 6.08, 5.129], [0.564, 2.398, 9.567], [3.371, 5.82, 8.285], [4.822, 3.277, 6.573], [7.117, 3.914, 8.683], [0.365, 0.804, 9.165], [1.555, 5.878, 6.019], [7.397, 6.026, 10.759], [3.652, 4.265, 8.702], [3.831, 10.454, 5.142], [1.917, 5.953, 7.6], [3.85, 1.557, 8.352], [6.113, 4.17, 6.101], [2.826, 9.496, 10.931], [7.52, 7.153, 9.622], [7.236, 8.762, 16.564], [6.562, 0.435, 15.286], [1.891, 1.73, 5.995], [5.171, 9.845, 7.281], [9.723, 2.8, 10.474], [8.015, 0.734, 6.811], [0.844, 2.901, 6.5], [6.116, 4.026, 16.412], [9.223, 9.119, 5.645], [2.683, 10.059, 7.427], [0.941, 3.118, 8.113], [0.259, 9.68, 9.191], [7.859, 8.647, 9.161], [2.395, 0.167, 5.94], [8.808, 9.832, 18.493], [7.029, 9.714, 10.08], [8.362, 2.306, 6.632], [2.658, 0.144, 12.033], [4.749, 7.971, 5.223], [0.517, 7.113, 5.762], [4.431, 6.442, 5.608], [9.36, 9.027, 9.698], [0.293, 8.938, 7.76], [1.23, 6.232, 11.508], [5.069, 9.499, 5.682], [4.736, 8.336, 15.506], [5.778, 2.148, 19.476], [8.12, 6.91, 16.718], [3.83, 9.222, 22.078], [4.947, 7.474, 22.367], [6.312, 0.471, 23.839], [6.116, 3.275, 17.805], [3.828, 5.728, 22.079], [4.945, 0.473, 22.364], [2.46, 4.41, 19.856], [8.616, 5.95, 11.79], [7.611, 9.217, 23.468], [3.83, 2.225, 22.076], [2.5, 7.177, 19.758], [9.08, 5.72, 22.079], [6.356, 2.217, 21.881], [8.755, 0.467, 23.89], [9.151, 5.078, 16.208], [0.876, 5.739, 19.661], [2.362, 9.221, 23.472], [0.581, 5.919, 15.793], [3.506, 3.975, 23.891], [4.045, 5.64, 17.768], [5.125, 4.0, 20.284], [8.755, 3.966, 23.888], [4.945, 3.976, 22.364], [8.76, 7.469, 23.896], [7.607, 2.216, 23.465], [2.17, 1.982, 19.951], [10.046, 7.532, 16.69], [3.739, 2.233, 18.851], [2.359, 2.223, 23.467], [0.484, 9.308, 15.712], [1.063, 3.974, 23.841], [9.082, 9.217, 22.078], [3.452, 8.98, 19.861], [2.564, 5.862, 15.442], [10.199, 7.469, 22.37], [10.195, 3.968, 22.365], [1.11, 9.212, 21.887], [7.61, 5.718, 23.468], [1.105, 9.486, 17.593], [0.121, 9.423, 19.291], [3.511, 7.476, 23.898], [9.534, 2.375, 19.145], [7.73, 2.021, 19.637], [1.049, 5.419, 17.736], [4.979, 0.274, 20.293], [6.358, 9.215, 21.883], [6.318, 7.469, 23.841], [4.425, 6.312, 15.82], [0.91, 3.64, 15.677], [6.313, 3.972, 23.839], [2.359, 5.724, 23.471], [7.094, 3.262, 15.331], [1.106, 2.217, 21.883], [9.056, 2.038, 17.155], [7.972, 0.304, 16.822], [6.357, 5.719, 21.882], [2.138, 10.462, 19.806], [1.108, 5.717, 21.885], [8.103, 7.27, 14.599], [10.144, 4.072, 20.143], [3.506, 0.475, 23.889], [9.079, 2.216, 22.075], [1.08, 2.407, 18.424], [1.068, 7.468, 23.846], [1.064, 0.473, 23.84], [4.629, 4.075, 15.711], [4.088, 5.643, 19.695], [4.987, 7.52, 20.271], [10.196, 0.468, 22.365], [3.534, 5.477, 12.088], [5.989, 2.02, 13.666], [6.23, 0.458, 17.966], [6.656, 8.703, 14.262], [9.396, 3.258, 15.118], [3.21, 8.122, 11.714], [10.486, 5.173, 13.828], [10.263, 0.755, 20.197], [7.51, 7.232, 18.68], [4.438, 10.422, 16.446], [6.669, 8.949, 19.215], [8.149, 8.712, 12.377], [9.928, 7.126, 12.807], [6.445, 5.648, 16.481], [8.918, 0.584, 11.501], [2.695, 3.532, 17.077], [1.794, 10.392, 14.605], [4.404, 9.013, 18.172], [0.666, 7.701, 14.454], [10.353, 7.552, 20.107], [4.299, 0.449, 14.099], [3.306, 1.611, 16.38], [9.354, 10.301, 15.411], [1.554, 3.839, 12.535]]}, "structure_after_r2SCAN": {"cell_angstrom": [10.5, 10.5, 29.0], "elements": "Si O O Si O O Si O O O O O O O O O O O Si Si O Si O O O O Si Si O O Si O O Si Si O Si O Si Si O O O O Si Si O O O O O O O Si Si O O O Si Si Si O O Si O O O Si O O O Si O Hf Hf O Hf O O O Hf O O Hf O O O O O O Hf Hf Hf O O O O Hf O Hf Hf O O Hf Hf O O Hf O Hf Hf O Hf O Hf O Hf O O O O O Hf O O Hf O O O Hf O O O O O O O O O O O Hf O Hf O Ce O Ce Ce O O O O Ce Ce O Ce O O Ce O O O O O O O Ce", "tags": "110110010111001001101111011001000100010100000111100100100011011010001010111222122112212221121211222211121221122221121111221122121121211221221112111111111111111111111111", "positions_angstrom": [[2.976, 0.778, 13.507], [3.332, 6.658, 9.651], [6.627, 9.704, 5.246], [9.31, 2.2, 11.827], [5.446, 3.939, 12.652], [6.718, 4.893, 7.44], [4.509, 2.993, 8.153], [5.884, 2.924, 9.002], [7.6, 8.615, 7.538], [10.493, 2.478, 12.936], [5.464, 6.438, 13.797], [6.656, 0.202, 12.49], [5.556, 5.339, 5.102], [1.045, 4.351, 5.763], [3.964, 9.826, 9.744], [8.348, 3.036, 8.103], [1.243, 9.675, 5.377], [7.58, 4.624, 9.999], [2.781, 6.686, 11.172], [0.204, 8.68, 6.153], [5.928, 6.217, 11.278], [7.79, 10.126, 11.493], [2.818, 2.402, 13.363], [1.431, 9.214, 10.218], [4.457, 6.346, 7.222], [8.009, 2.744, 12.593], [5.171, 5.508, 12.524], [7.862, 9.688, 6.323], [9.864, 2.401, 6.066], [1.815, 2.814, 10.581], [4.021, 10.445, 8.262], [7.293, 3.114, 5.655], [2.915, 6.08, 5.129], [0.638, 2.397, 9.547], [3.371, 5.82, 8.285], [4.822, 3.277, 6.573], [7.117, 3.914, 8.683], [0.41, 0.82, 9.127], [1.555, 5.878, 6.019], [7.429, 6.036, 10.729], [3.652, 4.265, 8.702], [3.831, 10.454, 5.142], [1.917, 5.953, 7.6], [3.85, 1.557, 8.352], [6.113, 4.17, 6.101], [2.872, 9.527, 10.916], [7.664, 7.169, 9.622], [7.507, 8.938, 16.499], [6.775, 0.616, 15.227], [1.891, 1.73, 5.995], [5.171, 9.845, 7.281], [9.822, 2.878, 10.424], [8.015, 0.734, 6.811], [0.844, 2.901, 6.5], [6.42, 4.21, 16.271], [9.223, 9.119, 5.645], [2.683, 10.059, 7.427], [0.941, 3.118, 8.113], [0.299, 9.705, 9.175], [7.907, 8.671, 9.147], [2.395, 0.167, 5.94], [9.127, 9.98, 18.36], [7.084, 9.764, 10.043], [8.362, 2.306, 6.632], [2.792, 0.211, 11.979], [4.749, 7.971, 5.223], [0.517, 7.113, 5.762], [4.431, 6.442, 5.608], [9.397, 9.082, 9.691], [0.293, 8.938, 7.76], [1.256, 6.22, 11.398], [5.069, 9.499, 5.682], [5.026, 8.501, 15.426], [6.161, 2.316, 19.327], [8.407, 7.07, 16.632], [4.272, 9.369, 21.919], [5.389, 7.62, 22.208], [6.754, 0.618, 23.68], [6.481, 3.462, 17.666], [4.27, 5.874, 21.919], [5.387, 0.619, 22.205], [2.849, 4.527, 19.642], [8.525, 5.963, 11.893], [8.053, 9.363, 23.308], [4.272, 2.371, 21.917], [2.895, 7.286, 19.637], [9.522, 5.866, 21.919], [6.798, 2.363, 21.721], [9.197, 0.613, 23.73], [9.428, 5.24, 16.154], [1.256, 5.889, 19.521], [2.804, 9.368, 23.312], [0.851, 6.07, 15.657], [3.948, 4.121, 23.731], [4.395, 5.811, 17.633], [5.512, 4.147, 20.119], [9.197, 4.112, 23.729], [5.387, 4.122, 22.205], [9.202, 7.615, 23.736], [8.049, 2.363, 23.306], [2.566, 2.121, 19.78], [10.34, 7.679, 16.589], [4.131, 2.302, 18.652], [2.801, 2.37, 23.307], [0.663, 9.422, 15.551], [1.505, 4.12, 23.681], [9.524, 9.363, 21.919], [3.782, 9.101, 19.783], [2.836, 6.033, 15.338], [10.641, 7.615, 22.211], [10.637, 4.115, 22.206], [1.552, 9.358, 21.728], [8.052, 5.864, 23.308], [1.386, 9.677, 17.385], [0.458, 9.579, 19.098], [3.953, 7.622, 23.738], [9.916, 2.524, 19.018], [8.112, 2.058, 19.428], [1.372, 5.573, 17.594], [5.386, 0.408, 20.144], [6.8, 9.361, 21.724], [6.76, 7.615, 23.682], [4.696, 6.495, 15.694], [1.202, 3.823, 15.555], [6.755, 4.118, 23.68], [2.801, 5.87, 23.311], [7.375, 3.423, 15.188], [1.548, 2.363, 21.723], [9.407, 2.182, 17.009], [8.251, 0.474, 16.735], [6.799, 5.865, 21.723], [2.516, 10.597, 19.583], [1.55, 5.864, 21.726], [8.373, 7.452, 14.527], [10.533, 4.218, 19.992], [3.948, 0.621, 23.73], [9.521, 2.362, 21.916], [1.444, 2.551, 18.271], [1.51, 7.614, 23.686], [1.506, 0.62, 23.681], [4.924, 4.233, 15.593], [4.473, 5.788, 19.555], [5.387, 7.671, 20.118], [10.638, 0.614, 22.206], [3.562, 5.564, 12.097], [6.149, 2.16, 13.585], [6.508, 0.644, 17.838], [6.854, 8.912, 14.229], [9.656, 3.398, 15.068], [3.203, 8.154, 11.715], [10.66, 5.254, 13.746], [10.665, 0.905, 20.03], [7.847, 7.373, 18.579], [4.688, 10.672, 16.469], [6.996, 9.116, 19.14], [8.271, 8.786, 12.287], [9.96, 7.18, 12.735], [6.737, 5.832, 16.306], [9.055, 0.645, 11.433], [2.984, 3.746, 16.947], [1.976, 10.517, 14.517], [4.735, 9.168, 18.089], [0.826, 7.807, 14.285], [10.761, 7.709, 19.93], [4.5, 0.535, 14.016], [3.56, 1.838, 16.165], [9.537, 10.431, 15.257], [1.673, 3.9, 12.445]]}, "run_times": ["melt and quench of 2 cells with the learned potential PET-MAD, 64 runs (168 atoms): 2,114 to 5,692 s each on 4 vCPUs (AMD EPYC, Intel Xeon).", "r²SCAN relaxation, 128 runs (168 atoms): 595 to 18,327 s each on 16 vCPUs (AMD EPYC, Intel Xeon).", "HSE06 single point, 4 runs (168 atoms): 548 to 1,435 s each on 16 vCPUs (AMD EPYC, Intel Xeon)."]}